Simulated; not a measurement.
{"formula": "Ba2BiFeO5", "space_group": "Cmc2_1", "property": "orbital make-up of the electronic states", "method": {"name": "r²SCAN+U (U = 2.5 eV on Fe), with Löwdin's projections of the states", "program": "our DFT code", "known_error": "In our tests on eleven compounds of Cr to Ni, VASP's U, which acts on other orbitals than our DFT code's, gave the d states 1 to 9 points more of the valence edge, in one made the lowest empty state another band's, and moved the d states' centre up by up to 0.4 eV and the anion's p down by up to 0.6 in the five where those were compared, while another choice of orbitals often changes a share by 10 to 60% of itself."}, "notes": ["Our DFT code projects the states on free atoms' orbitals, made orthogonal by Löwdin's method, and our own script averages over energy, so counts and shares are approximate.", "A shell's centre is the mean energy of the middle 80% of its filled states, over all its element's atoms, and its marks are the means around their 10% and 90% points. Its count includes its share of the bonds, so a formally empty shell has one too.", "What a shell has below the lowest energy that is counted, as in the 2s bands of N, O and F, is left out, so its count can be short.", "Energies are from the valence-band top, and states are counted down to −12 eV, or −17 for Ba 5p and Bi 6s. A shell may have gaps between its marks, so its centre is a mean and needn't be a level. Weight in a distant band can pull a mark far out, and the centre too.", "The U lowers the filled states of the shell that it acts on and raises the empty ones, so these figures depend on its size.", "The shares of the highest filled and the lowest empty state are means over any states that are degenerate with them. Those within 0.3 eV can differ, since a flatter band nearby can outweigh that state.", "The rest of the states lies in shells that aren't named, such as most elements' outer s, or in no orbital, as between the atoms. Most metals' empty p shells aren't projected on, so their neighbours' counts and shares take in part of that weight.", "The empty d shell of Ba is projected on for the shares, and not for the counts.", "The d shell of Ba is wide enough to take in part of the neighbours' states, so its weight in the filled states can be too high.", "These states are calculated without spin–orbit coupling, which would split Ba 5p and Bi 6p.", "The remaining notes are on the crystal's structure and ground state.", "In our tests on oxides, the gap in r²SCAN with a U missed measured ones by 0.5 eV on average, and was about as often too wide as too narrow.", "r²SCAN+U can choose the wrong magnetic order, or give one to a crystal that really has none."], "values": {"filled_shells": {"Ba 5p": {"electrons_per_atom": 5.9, "centre_eV": -11.2, "lower_mark_eV": -11.8, "upper_mark_eV": -10.2}, "Bi 6s": {"electrons_per_atom": 1.7, "centre_eV": -8.32, "lower_mark_eV": -9.5, "upper_mark_eV": -0.6}, "Bi 6p": {"electrons_per_atom": 1.5, "centre_eV": -3.33, "lower_mark_eV": -4.6, "upper_mark_eV": -1.6}, "Fe 3d": {"electrons_per_atom": 5.8, "centre_eV": -5.31, "lower_mark_eV": -6.3, "upper_mark_eV": -1.5}, "O 2p": {"electrons_per_atom": 5.2, "centre_eV": -2.14, "lower_mark_eV": -4.6, "upper_mark_eV": -0.7}}, "shares_within_0.3_eV_of_the_valence_band_top_percent": {"O 2p": 75, "Bi 6s": 11, "Fe 3d": 4, "Bi 6p": 4, "Ba 5d": 3, "the rest": 3}, "shares_within_0.3_eV_of_the_conduction_band_bottom_percent": {"Fe 3d": 76, "O 2p": 11, "Ba 5d": 5, "Bi 6p": 3, "the rest": 5}, "shares_of_the_highest_filled_state_percent": {"O 2p": 77, "Bi 6s": 12, "Bi 6p": 4, "Fe 3d": 2, "Ba 5d": 1, "the rest": 3}, "shares_of_the_lowest_empty_state_percent": {"Fe 3d": 67, "Ba 5d": 9, "O 2p": 9, "Bi 6p": 9, "the rest": 7}}, "structure": {"cell": {"a": 3.574, "b": 14.567, "c": 12.075}, "sites": [["Ba", "4a", 0, 0.0902, 0], ["Ba", "4a", 0, 0.154, 0.3221], ["Bi", "4a", 0, 0.1973, 0.6031], ["Fe", "4a", 0, 0.4603, 0.2429], ["O", "4a", 0, 0.0099, 0.6876], ["O", "4a", 0, 0.2691, 0.9793], ["O", "4a", 0, 0.3303, 0.2367], ["O", "4a", 0, 0.3342, 0.6517], ["O", "4a", 0, 0.4907, 0.884]], "relaxed_in": "r²SCAN+U (U = 2.5 eV on Fe)", "starting_structure": "a calculated one from the Alexandria database"}, "ground_state": {"method": "r²SCAN+U", "program": "our DFT code", "energy_above_hull_meV_per_atom": 80, "magnetic_order": "antiferromagnetic"}, "notes_on_the_results": {"notes": ["The highest energy at which Ba 5p holds most of the states is −10.55 eV, and the next band begins 1.15 eV above that."]}, "run_times": {"this_property": ["Our DFT code, r²SCAN+U single point with density of states, 2 runs (36 atoms, 48 k-points, 320-point k-mesh for the density of states, spin-polarised): 4.5 to 6.5 min each on 16 vCPUs (AMD EPYC).", "Of these, the runs added for the analysis of the shells (methods run: r²SCAN+U) used 72 vCPU-minutes.", "Of these, the runs added for the analysis of the band edges (methods run: r²SCAN+U) used 1.7 vCPU-hours.", "A calculation may also rest on runs that weren't added for it."]}}